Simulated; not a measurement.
{"formula": "Ti5Nb2Pd", "space_group": "I4/mmm", "property": "electric field gradients and quadrupole couplings", "method": {"name": "r²SCAN", "program": "our DFT code", "known_error": "In our tests on 74 crystals, none a known magnet or with a U, 83 quadrupole couplings lay typically 10% from the measured ones, but small ones can be far off, and in four salts with nearly degenerate d orbitals Fe's Mössbauer splittings were mostly 1.6 to 3 times too large."}, "notes": ["The gradients are for atoms at rest. Vzz is the tensor's principal value of largest size. A coupling is the size of eQVzz/h, for the isotope's tabulated quadrupole moment Q (Stone, IAEA, INDC(NDS)-0833, 2021). A site's number counts its element's sites in the structure's order.", "The gradient at Pd is what is left of large parts that cancel. In our repeats of gradients over 0.3 × 10²¹ V/m² that passed our other checks, our DFT code's and VASP's sizes differed by over a quarter at 3 of 36 sites of Pd and 12 of 55 of Pt.", "The remaining notes are on the crystal's structure and ground state.", "r²SCAN can give a metal moments that are too large, or that the real one lacks, and can choose the wrong order."], "caution": "Some of these results are doubtful; see the notes after them.", "values": {"sites": {"Ti1": {"Vzz_1e21_V_per_m2": 3.52, "asymmetry": 0.0, "isotope": "49Ti", "quadrupole_coupling_size_MHz": 21.0, "highest_NQR_line_MHz": 4.51}, "Ti2": {"Vzz_1e21_V_per_m2": 1.68, "asymmetry": 0.12, "isotope": "49Ti", "quadrupole_coupling_size_MHz": 10.0, "highest_NQR_line_MHz": 2.14}, "Nb": {"Vzz_1e21_V_per_m2": 7.74, "asymmetry": 0.07, "Vzz_axis": "at right angles to c", "isotope": "93Nb", "quadrupole_coupling_size_MHz": 59.9, "highest_NQR_line_MHz": 9.98}, "Pd": {"Vzz_1e21_V_per_m2": 0.87, "asymmetry": 0.0, "isotope": "105Pd", "quadrupole_coupling_size_MHz": 13.8, "highest_NQR_line_MHz": 4.15}}}, "structure": {"cell": {"a": 6.463, "c": 6.423}, "sites": [["Ti", "2a", 0, 0, 0], ["Ti", "8f", 0.25, 0.25, 0.25], ["Nb", "4c", 0, 0.5, 0], ["Pd", "2b", 0, 0, 0.5]], "relaxed_in": "r²SCAN", "starting_structure": "a calculated one from the Alexandria database"}, "ground_state": {"method": "r²SCAN", "program": "our DFT code", "energy_above_hull_meV_per_atom": 70, "magnetic_order": "antiferromagnetic"}, "notes_on_the_results": {"notes": ["Among the atoms of Nb, Vzz lies along 2 different directions.", "By Löwdin's projections, Nb's d orbitals hold 4.67 electrons, and dxy + dx²−y² − (dxz + dyz)/2 − dz² is −0.02, with z along the axis of Vzz. These counts move charge from anions to cations, so they compare only between sites with like neighbours, and to about 0.03 electron. A positive imbalance makes Vzz more positive, but uneven p orbitals, which aren't counted, often outweigh it.", "At Ti1, Ti2 and Pd, a coarser mesh of k-points may change the gradient by up to a quarter, or by 0.04 × 10²¹ V/m² where it is small.", "The gradients are those of the magnetic state, whose order, uneven filling of the orbitals or slight distortion can give a site a gradient or an asymmetry that the structure's symmetry forbids. Where it makes a site's atoms differ, the largest is given. Vzz runs from +1.46 to +1.68 at Ti2. An NQR line leaves out the hyperfine field of that order, which would split it.", "The remaining notes are on the crystal's structure and ground state.", "In its magnetic order, a distortion shifts atoms by up to 0.01 Å, which is averaged out in the structure that is given."]}, "run_times": {"this_property": ["Our DFT code, r²SCAN single point with electric field gradients, 2 runs (32 atoms, spin-polarised): 55 s (100 k-points) and 89 s (192 k-points) on 16 vCPUs (AMD EPYC).", "Our DFT code, r²SCAN single point (32 atoms, 192 k-points, spin-polarised): 1.8 min on 16 vCPUs (AMD EPYC).", "Together these used 68 vCPU-minutes."]}}